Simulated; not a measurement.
{"material": "amorphous Zr₀.₈Mg₀.₂O₁.₈ on monolayer MoS₂", "family": "amorphous insulators on monolayer channels", "design": {"channel": "MoS2", "host": "Zr", "guest": "Mg", "share": 0.2, "nitrogen": 0}, "what": "one periodic stack of amorphous Zr₀.₈Mg₀.₂O₁.₈ and monolayer MoS₂, with two interfaces", "formula": "Mg8Mo12Zr32H8O76S24", "method": "A stack is periodic, with one perfect trigonal prismatic sheet of 12 formula units between the two faces of a film of the insulator. The film was melted and quenched alone by the learned potential PET-MAD, with every mass set to 25 u, and four hydrogens on each face, which extra anions balance (two H₂O in an oxide). Restraints kept it within 21 Å, the anions apart, and each hydrogen on an anion near its face. That potential, with D3's dispersion, laid the sheet on the film and set the stack's height. Then r²SCAN+rVV10 relaxed its atoms for up to about eight steps at Γ, and r²SCAN at one other k-point lined up the sheet and the film's middle by the potentials at their atoms. The insulator's edges are medians over 6 cells of the glass alone, which PET-MAD quenched and r²SCAN relaxed. They are from PBE0 with 1/ε∞ of exact exchange, in one snapshot of PET-MAD's zero-point and 300 K vibrations. The sheet is cut from the 2H crystal, as r²SCAN+rVV10 relaxes that. Its edges are the free sheet's in HSE06, each moved as spin–orbit coupling moves r²SCAN's. The code is our DFT code, but for the crystal, the spin–orbit shifts and the glass's ε∞, which are VASP's.", "check_against_measurements": {"summary": "This method failed its check, against 20 barriers for holes by photoemission on MoS₂ and WS₂ of one or more layers. A change of insulator was 1.31 eV off (root mean square), where 0.5 was allowed and predicting no change gives 1.28. The values were 1.0 eV off, and the worst, one each of TiO₂ and ZnO, 2.5 eV. Three changes of channel on silica were 0.95 eV off, against 0.57. Six conduction edges by internal photoemission were from 0.4 eV too low to 1.4 eV too high. These figures are from before hydrogen was tethered to the anions in the melt. The channel's gap, which the barrier for electrons subtracts, is unchecked, as are the density, the permittivity and the bonds.", "properties": {}}, "caveats": ["The barriers rest on the dipoles of the film's faces, which the potential and the assumed amount of hydrogen set, and the standard errors leave that out. The potential feels no long-range field, and nothing keeps a film unpolarised. So a stack's barriers are for the film's middle, between faces whose own can differ by 2 eV. An insulator that is grown on a sheet may meet it quite differently, and its screening of the sheet's gap isn't included.", "A stack has a gap if r²SCAN gives it over 0.3 eV at its one k-point. The others are averaged in, and the mean is unsound if they are the majority.", "By our own rule, a cell is partly crystallised if its cations' strongest Bragg peak is over half a perfect crystal's. Glassy ones have 0.15 to 0.4 of it, and some lie between.", "The hybrid's gaps of these glasses can miss those of real films by about 2 eV either way. Silica's is 9.9 eV against a measured 8.9 (Afanas'ev and Stesmans, 2000).", "The quick quench leaves defects in some films, such as molecules of water, or silicon with under four anions."], "against_photoemission": "This very pair wasn't compared. In the check's ZrO₂ on monolayer MoS₂, the barrier for holes is 1.51 eV below one group's measured value. In the check's ZrO₂ on multilayer MoS₂, the barrier for holes is 0.23 eV above one group's measured value. Those two groups' measurements conflict by about 1.7 eV, once the calculated change with thickness is allowed for. This design may miss by another amount.", "this_stack": {"electron_barrier_ev": 1.799, "hole_barrier_ev": 1.99, "r2scan_gap_at_one_k_point_ev": 2.084}, "mean_of_all_stacks": {"electron_barrier_ev": 2.257, "hole_barrier_ev": 1.531, "percent_with_a_gap": 100.0}, "partly_crystallised": false, "strongest_bragg_peak_of_the_cations": 0.351, "closest_pair_across_without_hydrogen": {"atoms": "S–O", "angstrom": 2.77}, "hydrogens_on_no_anion": 0, "oxygens_with_two_or_more_hydrogens": 0, "quench_ps": 14.7, "structure_from_learned_potential": {"lattice_angstrom": [[11.0, 0.0, 0.0], [-5.5, 9.526, 0.0], [0.0, 0.0, 22.91]], "sites_fractional": [["Mo", 0.1794, 0.678, 0.0531], ["S", 0.8468, 0.3422, 0.9858], ["S", 0.8453, 0.3433, 0.1217], ["Mo", 0.3459, 0.0087, 0.0533], ["S", 0.0126, 0.6765, 0.9849], ["S", 0.0125, 0.6772, 0.1206], ["Mo", 0.1792, 0.1754, 0.0545], ["S", 0.846, 0.8432, 0.985], ["S", 0.8472, 0.8428, 0.121], ["Mo", 0.3473, 0.5097, 0.0548], ["S", 0.0132, 0.1763, 0.9863], ["S", 0.0116, 0.1753, 0.122], ["Mo", 0.5134, 0.8432, 0.0531], ["S", 0.1799, 0.5101, 0.9876], ["S", 0.1795, 0.5116, 0.1218], ["Mo", 0.5132, 0.3424, 0.0539], ["S", 0.1799, 0.0105, 0.9857], ["S", 0.1789, 0.0078, 0.1215], ["Mo", 0.6806, 0.6763, 0.0531], ["S", 0.3462, 0.3426, 0.9872], ["S", 0.3466, 0.3429, 0.1226], ["Mo", 0.8459, 0.0092, 0.0533], ["S", 0.5138, 0.6748, 0.9867], ["S", 0.5152, 0.6776, 0.1214], ["Mo", 0.6798, 0.1755, 0.0534], ["S", 0.3464, 0.8432, 0.9848], ["S", 0.3454, 0.8429, 0.1205], ["Mo", 0.8459, 0.5097, 0.0531], ["S", 0.513, 0.1759, 0.9859], ["S", 0.513, 0.1748, 0.1215], ["Mo", 0.0127, 0.8429, 0.0528], ["S", 0.6786, 0.5085, 0.9852], ["S", 0.6797, 0.5112, 0.1205], ["Mo", 0.0122, 0.3423, 0.0544], ["S", 0.6802, 0.0099, 0.9851], ["S", 0.6807, 0.0103, 0.1207], ["O", 0.2063, 0.3791, 0.8712], ["O", 0.1602, 0.1233, 0.5481], ["O", 0.1592, 0.6361, 0.666], ["Zr", 0.2901, 0.0295, 0.3117], ["O", 0.7433, 0.2561, 0.4266], ["O", 0.3249, 0.2089, 0.261], ["O", 0.176, 0.2147, 0.6621], ["Mg", 0.5736, 0.8398, 0.4111], ["O", 0.3417, 0.5368, 0.5344], ["O", 0.6237, 0.7116, 0.4837], ["O", 0.867, 0.2021, 0.8072], ["Zr", 0.1876, 0.7125, 0.3063], ["O", 0.6893, 0.918, 0.8374], ["O", 0.7803, 0.3627, 0.5597], ["O", 0.9312, 0.7403, 0.4606], ["O", 0.6974, 0.3781, 0.8106], ["Mg", 0.9138, 0.0121, 0.3174], ["Zr", 0.9364, 0.0665, 0.4437], ["Zr", 0.9741, 0.364, 0.4028], ["Zr", 0.3648, 0.1678, 0.5582], ["O", 0.6873, 0.4936, 0.4524], ["O", 0.9656, 0.666, 0.7861], ["Zr", 0.3436, 0.4905, 0.3455], ["O", 0.4229, 0.3631, 0.3681], ["Zr", 0.851, 0.4933, 0.302], ["O", 0.5435, 0.4839, 0.7431], ["O", 0.8063, 0.1268, 0.703], ["O", 0.8479, 0.6682, 0.3421], ["O", 0.0828, 0.3556, 0.6015], ["O", 0.5222, 0.1586, 0.5005], ["Zr", 0.0632, 0.9066, 0.5121], ["O", 0.2909, 0.0435, 0.6341], ["Mg", 0.9244, 0.7877, 0.2647], ["Mg", 0.4236, 0.9469, 0.4943], ["O", 0.1946, 0.847, 0.3655], ["Zr", 0.7296, 0.6736, 0.4108], ["O", 0.0233, 0.5167, 0.4697], ["O", 0.8365, 0.8876, 0.392], ["O", 0.8365, 0.2978, 0.3162], ["O", 0.4115, 0.8905, 0.6591], ["Zr", 0.7385, 0.1869, 0.5146], ["O", 0.2005, 0.357, 0.2864], ["O", 0.5193, 0.8575, 0.2238], ["Mg", 0.5282, 0.5249, 0.5279], ["O", 0.3265, 0.1508, 0.7394], ["O", 0.4572, 0.3431, 0.8595], ["O", 0.4026, 0.5281, 0.6551], ["Zr", 0.4887, 0.8182, 0.8135], ["O", 0.2739, 0.3686, 0.7662], ["Zr", 0.635, 0.0079, 0.6489], ["O", 0.4521, 0.1122, 0.3792], ["O", 0.7114, 0.9981, 0.4628], ["Zr", 0.7028, 0.4313, 0.6269], ["Zr", 0.6834, 0.8758, 0.5365], ["Zr", 0.1157, 0.0277, 0.7049], ["O", 0.7256, 0.577, 0.5659], ["Zr", 0.2134, 0.8256, 0.6171], ["O", 0.0114, 0.664, 0.2572], ["O", 0.8963, 0.9468, 0.5301], ["O", 0.3136, 0.8265, 0.7827], ["O", 0.2042, 0.4584, 0.4117], ["Zr", 0.5293, 0.3008, 0.4298], ["O", 0.3438, 0.6641, 0.3096], ["Zr", 0.3956, 0.0118, 0.7241], ["Zr", 0.0793, 0.3041, 0.8], ["O", 0.6555, 0.6061, 0.8414], ["O", 0.7855, 0.8539, 0.2659], ["Mg", 0.8608, 0.5487, 0.5042], ["O", 0.0358, 0.5359, 0.3501], ["O", 0.7772, 0.7859, 0.7518], ["O", 0.9635, 0.176, 0.3711], ["Zr", 0.3733, 0.3403, 0.698], ["Zr", 0.7318, 0.2408, 0.7555], ["O", 0.4511, 0.6512, 0.7642], ["Zr", 0.4288, 0.5032, 0.8287], ["O", 0.4194, 0.6644, 0.8704], ["O", 0.0858, 0.4752, 0.7739], ["Mg", 0.0212, 0.851, 0.3833], ["O", 0.0189, 0.7799, 0.5858], ["O", 0.6599, 0.801, 0.6192], ["O", 0.5575, 0.6735, 0.3702], ["O", 0.0948, 0.0208, 0.4375], ["O", 0.2976, 0.8971, 0.2597], ["Zr", 0.1289, 0.6684, 0.7511], ["O", 0.7914, 0.4241, 0.7064], ["O", 0.5019, 0.5454, 0.2715], ["Zr", 0.2402, 0.6018, 0.4794], ["Zr", 0.5297, 0.3783, 0.281], ["O", 0.6543, 0.3752, 0.3472], ["O", 0.9451, 0.2364, 0.485], ["Mg", 0.8415, 0.765, 0.6153], ["O", 0.07, 0.9653, 0.3066], ["O", 0.6231, 0.9554, 0.3385], ["O", 0.1559, 0.8617, 0.7069], ["O", 0.6117, 0.8815, 0.7216], ["O", 0.3916, 0.7851, 0.4487], ["O", 0.5271, 0.159, 0.2723], ["O", 0.2353, 0.6915, 0.5594], ["O", 0.745, 0.6168, 0.6744], ["O", 0.4253, 0.3292, 0.4983], ["O", 0.9557, 0.9685, 0.6488], ["O", 0.0292, 0.089, 0.7709], ["Zr", 0.8081, 0.987, 0.768], ["O", 0.5915, 0.1588, 0.6777], ["Zr", 0.5927, 0.6862, 0.6994], ["O", 0.2644, 0.9485, 0.529], ["Zr", 0.0179, 0.1496, 0.5967], ["O", 0.4889, 0.3268, 0.6211], ["Zr", 0.5811, 0.7702, 0.2816], ["Zr", 0.6483, 0.1499, 0.3446], ["O", 0.5637, 0.9724, 0.5562], ["O", 0.5522, 0.0682, 0.7842], ["O", 0.8056, 0.0974, 0.5843], ["O", 0.7113, 0.4592, 0.2396], ["Zr", 0.7663, 0.5753, 0.7657], ["Zr", 0.2437, 0.5374, 0.6131], ["H", 0.4399, 0.8725, 0.229], ["H", 0.5305, 0.1283, 0.233], ["H", 0.2569, 0.2424, 0.2652], ["H", 0.1928, 0.3958, 0.2499], ["H", 0.1939, 0.4278, 0.904], ["H", 0.381, 0.248, 0.8575], ["H", 0.6142, 0.3532, 0.8355], ["H", 0.697, 0.7029, 0.8537]]}, "structure_after_r2scan": {"lattice_angstrom": [[11.0, 0.0, 0.0], [-5.5, 9.526, 0.0], [0.0, 0.0, 22.91]], "sites_fractional": [["Mo", 0.2473, 0.7352, 0.0533], ["S", 0.9152, 0.4003, 0.9866], ["S", 0.9128, 0.4015, 0.1233], ["Mo", 0.414, 0.0688, 0.0517], ["S", 0.0805, 0.7342, 0.9849], ["S", 0.082, 0.7361, 0.1214], ["Mo", 0.2478, 0.2349, 0.0545], ["S", 0.9139, 0.9028, 0.9859], ["S", 0.9158, 0.899, 0.1227], ["Mo", 0.4151, 0.5684, 0.0552], ["S", 0.0781, 0.2326, 0.9881], ["S", 0.0815, 0.2337, 0.124], ["Mo", 0.581, 0.901, 0.0538], ["S", 0.2462, 0.5655, 0.9877], ["S", 0.2482, 0.5704, 0.1233], ["Mo", 0.5817, 0.4023, 0.0539], ["S", 0.2469, 0.0701, 0.9845], ["S", 0.2485, 0.0669, 0.1213], ["Mo", 0.7484, 0.7344, 0.0537], ["S", 0.4143, 0.4031, 0.9866], ["S", 0.4154, 0.401, 0.123], ["Mo", 0.9132, 0.067, 0.0559], ["S", 0.5812, 0.7337, 0.9862], ["S", 0.5834, 0.7354, 0.1221], ["Mo", 0.7474, 0.2341, 0.0545], ["S", 0.4148, 0.9006, 0.9842], ["S", 0.4134, 0.9039, 0.1196], ["Mo", 0.9148, 0.5682, 0.0539], ["S", 0.5834, 0.237, 0.9851], ["S", 0.5786, 0.2331, 0.1214], ["Mo", 0.0817, 0.9018, 0.053], ["S", 0.7485, 0.568, 0.9853], ["S", 0.749, 0.5696, 0.1217], ["Mo", 0.0801, 0.4005, 0.056], ["S", 0.7488, 0.0682, 0.9864], ["S", 0.7449, 0.0664, 0.1233], ["O", 0.1947, 0.3785, 0.8722], ["O", 0.1399, 0.1054, 0.5495], ["O", 0.1405, 0.6196, 0.6664], ["Zr", 0.2687, 0.0109, 0.3102], ["O", 0.7213, 0.2375, 0.4254], ["O", 0.3018, 0.1941, 0.2631], ["O", 0.1569, 0.1961, 0.663], ["Mg", 0.5514, 0.8241, 0.4106], ["O", 0.3214, 0.5206, 0.535], ["O", 0.6042, 0.6938, 0.4834], ["O", 0.8504, 0.1851, 0.8056], ["Zr", 0.1657, 0.6941, 0.3047], ["O", 0.6744, 0.9045, 0.837], ["O", 0.7594, 0.3442, 0.5594], ["O", 0.9107, 0.7237, 0.4606], ["O", 0.678, 0.36, 0.8102], ["Mg", 0.8948, 0.9965, 0.3161], ["Zr", 0.9151, 0.0496, 0.4434], ["Zr", 0.9532, 0.3472, 0.4017], ["Zr", 0.3449, 0.1507, 0.5587], ["O", 0.6676, 0.4765, 0.4514], ["O", 0.9468, 0.6486, 0.7856], ["Zr", 0.3236, 0.4773, 0.346], ["O", 0.4078, 0.3545, 0.3694], ["Zr", 0.829, 0.4749, 0.2998], ["O", 0.5233, 0.4659, 0.7437], ["O", 0.788, 0.1081, 0.7019], ["O", 0.8268, 0.6504, 0.3411], ["O", 0.0622, 0.3366, 0.6029], ["O", 0.5022, 0.1402, 0.5002], ["Zr", 0.0423, 0.8894, 0.5123], ["O", 0.2733, 0.027, 0.6347], ["Mg", 0.9044, 0.7707, 0.264], ["Mg", 0.4015, 0.9286, 0.4945], ["O", 0.1739, 0.8291, 0.364], ["Zr", 0.7093, 0.6565, 0.41], ["O", 0.001, 0.4986, 0.4689], ["O", 0.8178, 0.8707, 0.3913], ["O", 0.8155, 0.2798, 0.3141], ["O", 0.3922, 0.8725, 0.6587], ["Zr", 0.7172, 0.1692, 0.5141], ["O", 0.1776, 0.3419, 0.2883], ["O", 0.4983, 0.8413, 0.2236], ["Mg", 0.5086, 0.5082, 0.5278], ["O", 0.3075, 0.1324, 0.7406], ["O", 0.4297, 0.3134, 0.8556], ["O", 0.381, 0.5099, 0.6564], ["Zr", 0.4732, 0.8017, 0.815], ["O", 0.2548, 0.3486, 0.7674], ["Zr", 0.6146, 0.9885, 0.6488], ["O", 0.4297, 0.097, 0.378], ["O", 0.6916, 0.9801, 0.4625], ["Zr", 0.6834, 0.414, 0.6267], ["Zr", 0.6618, 0.8578, 0.5363], ["Zr", 0.0972, 0.0104, 0.7065], ["O", 0.7065, 0.5596, 0.5657], ["Zr", 0.1929, 0.8087, 0.6177], ["O", 0.9882, 0.6443, 0.2554], ["O", 0.8759, 0.93, 0.5305], ["O", 0.2973, 0.8086, 0.7829], ["O", 0.1828, 0.4416, 0.4118], ["Zr", 0.5093, 0.2843, 0.4292], ["O", 0.3239, 0.6497, 0.3102], ["Zr", 0.3783, 0.995, 0.7246], ["Zr", 0.0634, 0.2898, 0.802], ["O", 0.6389, 0.5854, 0.843], ["O", 0.7652, 0.8367, 0.265], ["Mg", 0.8395, 0.5315, 0.5034], ["O", 0.0129, 0.5188, 0.3493], ["O", 0.7559, 0.7655, 0.7529], ["O", 0.9419, 0.1582, 0.3709], ["Zr", 0.3539, 0.322, 0.6987], ["Zr", 0.7144, 0.2245, 0.7556], ["O", 0.4331, 0.6328, 0.7663], ["Zr", 0.4131, 0.485, 0.8299], ["O", 0.414, 0.6508, 0.8732], ["O", 0.0679, 0.4581, 0.7742], ["Mg", 0.001, 0.8349, 0.383], ["O", 0.9987, 0.7646, 0.5867], ["O", 0.6378, 0.7825, 0.6191], ["O", 0.5378, 0.6599, 0.3697], ["O", 0.0743, 0.004, 0.4379], ["O", 0.2737, 0.8775, 0.2578], ["Zr", 0.1115, 0.6522, 0.7518], ["O", 0.7729, 0.4079, 0.706], ["O", 0.4809, 0.5304, 0.2716], ["Zr", 0.2176, 0.5838, 0.4799], ["Zr", 0.5077, 0.3627, 0.281], ["O", 0.6346, 0.3573, 0.3462], ["O", 0.923, 0.2194, 0.484], ["Mg", 0.8207, 0.7473, 0.6158], ["O", 0.0499, 0.9481, 0.306], ["O", 0.6025, 0.9403, 0.3378], ["O", 0.1396, 0.8456, 0.7077], ["O", 0.5919, 0.8631, 0.722], ["O", 0.3701, 0.7667, 0.4492], ["O", 0.5046, 0.1412, 0.2711], ["O", 0.2103, 0.6721, 0.5593], ["O", 0.7219, 0.5983, 0.6743], ["O", 0.4059, 0.3115, 0.4986], ["O", 0.9344, 0.9509, 0.651], ["O", 0.0111, 0.0705, 0.7722], ["Zr", 0.7913, 0.9707, 0.7673], ["O", 0.5728, 0.1406, 0.6784], ["Zr", 0.5719, 0.6681, 0.6997], ["O", 0.2437, 0.9311, 0.5298], ["Zr", 0.9966, 0.1303, 0.5982], ["O", 0.4697, 0.309, 0.6216], ["Zr", 0.5617, 0.7537, 0.281], ["Zr", 0.6278, 0.1345, 0.3436], ["O", 0.5425, 0.9533, 0.556], ["O", 0.5352, 0.053, 0.7847], ["O", 0.7845, 0.079, 0.5836], ["O", 0.6863, 0.4414, 0.2382], ["Zr", 0.7474, 0.5584, 0.7656], ["Zr", 0.2226, 0.5198, 0.6136], ["H", 0.421, 0.8588, 0.2307], ["H", 0.5136, 0.1139, 0.232], ["H", 0.2343, 0.228, 0.2682], ["H", 0.167, 0.3732, 0.2503], ["H", 0.1933, 0.4434, 0.9005], ["H", 0.3665, 0.2225, 0.8392], ["H", 0.5949, 0.3336, 0.8353], ["H", 0.6785, 0.6837, 0.8528]]}, "definitions": "The barrier for holes is the channel's valence edge less the insulator's, and that for electrons is the insulator's conduction edge less the channel's. By our own rule, the glass's valence edge passes over one filled level for every 20 anions, which in oxides usually puts it 0.2 to 0.7 eV under the highest, and with nitrogen can put it further. Its conduction edge passes over up to as many empty levels that are spread over fewer than ten atoms.", "run_times": ["r²SCAN and HSE06 on the channel in our DFT code, 2 runs (3 to 12 atoms): 8 to 30 s each on 16 vCPUs (AMD EPYC, Intel Xeon).", "melt, quench and vibrations of the glass with PET-MAD, 6 runs (98 atoms): 1,348 to 2,539 s each on 4 vCPUs (AMD EPYC).", "r²SCAN relaxation of the glass in our DFT code, 6 runs (98 atoms): 128 to 372 s each on 16 vCPUs (AMD EPYC, Intel Xeon).", "levels of the glass in our DFT code, once with HSE06 and twice with dielectric-dependent PBE0, 6 runs (98 atoms): 221 to 658 s each on 16 vCPUs (AMD EPYC, Intel Xeon).", "melt and quench of the film with PET-MAD, 16 runs (124 atoms): 1,217 to 3,455 s each on 4 vCPUs (AMD EPYC, Intel Xeon).", "relaxation of the sheet on the film with PET-MAD and D3, 16 runs (160 atoms): 345 to 771 s each on 4 vCPUs (AMD EPYC, Intel Xeon).", "r²SCAN+rVV10 relaxation of the stack in our DFT code, 16 runs (160 atoms): 58 to 186 s each on 16 vCPUs (AMD EPYC, Intel Xeon)."]}